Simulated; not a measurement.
{"material": "amorphous Si₅₁Al₄₉ oxynitride with 6% N", "family": "silicate glasses and oxynitrides", "design": {"base": "Si", "second": "Al", "second_percent": 49, "third": null, "third_percent": 0, "fourth": null, "fourth_percent": 0, "nitrogen": 6}, "nominal_atomic_percent": {"Al": 18.12, "N": 3.78, "O": 59.24, "Si": 18.86}, "method": "One cell of this glass, which learned potentials quenched from the melt and DFT then relaxed. One cell's values scatter about the glass's. Springs kept the hot anions from pairing. So fast a quench leaves more disorder than a real glass has, and the composition may really crystallise or unmix. VASP then calculated the cells in r²SCAN+rVV10 at one k-point, without spin. A cell counts as relaxed if no force is over 0.15 eV/Å. A learned potential proposes how the ions follow a strain or a field, and directions in which it slides are pinned. That can leave one cell's modulus a fifth too high. The moduli are Voigt's averages, an upper bound. Neighbours are counted within 1.32 times the cation's usual distance to its three nearest anions, and their means are over the cations. The mean bond length averages each kind of bond's median. The formation energy is from the elements' crystals and molecules, whose runs had their own cutoff and k-meshes, with no correction. The electrons' responses are plain r²SCAN's. The spectrum is of independent electrons on a finer mesh, with the empty bands raised by HSE06's shift. Tauc's line is fitted where α is 30,000 to 200,000 per cm, and no gap is given where it ends well below the cells' lowest transitions. The index is at 633 nm, from ε∞ in a finite field, with that spectrum's dispersion.", "check_against_measurements": {"summary": "Against measurements on dense films and bulk glasses of oxides and oxynitrides, this method's mean error, and its root-mean-square error in a change, were: density 1% low and 5% (45 cases); Young's modulus 18% low and 21% (29 cases); index 1% high and 3% (34 cases); dielectric constant κ 3% low and 37% (76 cases); Tauc gap 13% low and 23% (31 cases, and 1 with no value). Over amorphous materials of all sorts, they were 1% high and 2% for 50 bond lengths, and 1% high and 13% for 53 coordination numbers. No formation energy or thermal conductivity was compared.", "properties": {"density": {"bar": "met", "least_change_taken_as_resolved": "12%"}, "Young's modulus": {"bar": "missed, with an error in a change of 21% (23% among films), against a bar of 11% and 64% for predicting no change", "least_change_taken_as_resolved": "26%"}, "refractive index": {"bar": "missed, with an error in a change of 4.1% among films, against a bar of 3.5% and 19% for predicting no change", "least_change_taken_as_resolved": "7%"}, "dielectric constant κ": {"bar": "missed, with an error in a change of 37% (45% among films), against a bar of 15% and 90% for predicting no change", "least_change_taken_as_resolved": "45%"}, "Tauc gap": {"bar": "missed, with an error in a change of 23%, against a bar of 9% and 39% for predicting no change", "least_change_taken_as_resolved": "26%"}, "mean bond length": {"bar": "missed, with an error in a change of 2.7% among films, against a bar of 2% and 22% for predicting no change", "least_change_taken_as_resolved": "4%"}, "mean coordination number": {"bar": "missed, with an error in a change of 13% (15% among films), against a bar of 10% and 69% for predicting no change", "least_change_taken_as_resolved": "17%"}}}, "atoms_in_the_cell": {"Al": 18, "N": 4, "O": 59, "Si": 19}, "density_g_per_cm3": 2.693, "youngs_modulus_gpa": 109.88, "mean_coordination": 4.162, "mean_bond_length_angstrom": 1.717, "formation_energy_ev_per_atom": -2.901, "static_dielectric_constant": 5.863, "refractive_index": 1.598, "tauc_gap_ev": 6.007, "bulk_modulus_gpa": 77.384, "shear_modulus_gpa": 43.488, "electronic_dielectric_constant": 2.517, "hse06_gap_between_levels_at_gamma_ev": 5.212, "failures": [], "structure_from_the_learned_potential": {"cubic_cell_side_angstrom": 10.763, "positions_angstrom": {"Al": [[5.212, 4.628, 3.623], [5.223, 1.418, 0.316], [9.016, 6.299, 10.322], [2.442, 3.349, 0.032], [9.329, 9.332, 6.038], [0.025, 10.208, 8.805], [6.492, 10.003, 5.521], [5.857, 3.588, 5.997], [9.888, 9.218, 0.773], [1.785, 1.888, 2.906], [5.112, 10.168, 9.132], [6.13, 6.109, 9.749], [9.402, 10.61, 3.697], [6.861, 7.82, 7.888], [5.325, 7.018, 5.03], [7.336, 8.829, 0.213], [0.792, 7.471, 9.176], [0.265, 4.502, 8.777]], "N": [[1.448, 8.451, 3.851], [6.849, 9.399, 9.144], [0.299, 7.19, 7.382], [5.234, 7.128, 8.569]], "O": [[2.526, 10.24, 5.573], [8.548, 10.354, 0.284], [5.148, 0.811, 2.212], [10.659, 6.317, 2.862], [3.876, 9.392, 7.977], [3.62, 4.718, 3.021], [3.013, 1.058, 7.621], [9.322, 10.213, 7.727], [9.573, 3.842, 8.151], [8.135, 9.905, 4.842], [1.501, 4.85, 7.588], [7.732, 6.525, 9.059], [9.899, 9.576, 2.425], [3.248, 3.118, 9.286], [9.158, 1.525, 3.552], [1.299, 0.281, 3.279], [7.419, 3.432, 6.611], [1.954, 4.711, 0.976], [5.034, 1.223, 9.182], [3.765, 9.339, 2.495], [1.219, 6.049, 5.132], [9.087, 5.158, 0.871], [0.345, 0.754, 9.803], [6.126, 8.26, 6.053], [3.855, 7.742, 4.567], [4.384, 2.921, 0.779], [2.524, 7.504, 9.388], [0.754, 3.321, 9.975], [1.296, 9.781, 7.765], [6.495, 6.94, 0.593], [3.025, 6.95, 6.915], [6.812, 0.08, 7.026], [5.645, 6.607, 3.274], [8.996, 5.471, 6.231], [0.103, 8.901, 10.024], [8.487, 7.976, 7.001], [2.731, 7.035, 2.1], [10.583, 10.238, 5.154], [3.344, 1.916, 3.643], [9.819, 3.042, 5.617], [9.098, 4.167, 3.341], [10.651, 6.034, 9.696], [6.896, 1.714, 0.572], [6.237, 4.628, 1.997], [9.54, 2.045, 0.596], [5.614, 2.909, 4.234], [5.373, 0.255, 4.678], [5.49, 5.227, 5.319], [8.832, 7.875, 0.361], [6.17, 4.396, 10.077], [8.1, 6.5, 2.788], [1.608, 1.986, 1.04], [0.646, 2.999, 3.509], [6.407, 9.248, 1.671], [9.917, 7.666, 5.084], [4.658, 10.382, 0.15], [4.292, 5.529, 0.599], [4.702, 2.951, 7.058], [8.139, 1.209, 9.138]], "Si": [[6.682, 6.323, 2.089], [1.569, 6.202, 6.725], [9.328, 5.464, 2.426], [5.004, 9.98, 1.742], [2.65, 10.341, 7.173], [1.316, 10.022, 4.481], [8.279, 1.201, 0.007], [3.072, 5.52, 1.743], [3.671, 7.581, 8.269], [0.278, 1.993, 0.008], [4.847, 1.469, 3.771], [9.893, 2.894, 3.991], [3.024, 8.102, 3.276], [9.632, 6.878, 6.559], [0.448, 7.117, 4.151], [5.307, 4.258, 0.63], [7.782, 10.657, 8.282], [3.999, 2.196, 8.245], [8.94, 3.877, 6.685]]}}, "structure_relaxed_by_dft": {"cubic_cell_side_angstrom": 10.758, "positions_angstrom": {"Al": [[5.209, 4.643, 3.63], [5.218, 1.413, 0.322], [9.013, 6.293, 10.315], [2.452, 3.346, 0.033], [9.319, 9.33, 6.034], [0.024, 10.202, 8.8], [6.482, 10.0, 5.52], [5.859, 3.583, 5.988], [9.879, 9.214, 0.771], [1.786, 1.895, 2.896], [5.104, 10.151, 9.138], [6.13, 6.104, 9.739], [9.381, 10.597, 3.694], [6.857, 7.819, 7.884], [5.317, 7.011, 5.049], [7.327, 8.818, 0.221], [0.789, 7.465, 9.175], [0.268, 4.498, 8.771]], "N": [[1.441, 8.449, 3.846], [6.849, 9.396, 9.144], [0.302, 7.194, 7.377], [5.235, 7.123, 8.563]], "O": [[2.528, 10.229, 5.567], [8.54, 10.351, 0.286], [5.148, 0.815, 2.211], [10.658, 6.311, 2.856], [3.874, 9.382, 7.972], [3.621, 4.727, 3.016], [3.008, 1.057, 7.617], [9.314, 10.202, 7.728], [9.574, 3.83, 8.145], [8.121, 9.902, 4.837], [1.501, 4.846, 7.582], [7.733, 6.525, 9.054], [9.895, 9.57, 2.424], [3.255, 3.126, 9.277], [9.152, 1.522, 3.55], [1.306, 0.293, 3.281], [7.424, 3.421, 6.587], [1.95, 4.715, 0.964], [5.019, 1.211, 9.191], [3.763, 9.349, 2.518], [1.212, 6.047, 5.127], [9.078, 5.151, 0.866], [0.345, 0.749, 9.803], [6.118, 8.263, 6.058], [3.849, 7.72, 4.564], [4.374, 2.916, 0.782], [2.52, 7.494, 9.383], [0.765, 3.317, 9.965], [1.297, 9.777, 7.765], [6.489, 6.943, 0.59], [3.023, 6.95, 6.908], [6.809, 0.081, 7.023], [5.661, 6.596, 3.298], [8.998, 5.464, 6.22], [0.097, 8.896, 10.018], [8.479, 7.972, 6.998], [2.74, 7.043, 2.088], [10.571, 10.232, 5.148], [3.344, 1.929, 3.629], [9.836, 3.039, 5.608], [9.079, 4.17, 3.348], [10.647, 6.026, 9.689], [6.89, 1.721, 0.581], [6.231, 4.631, 2.0], [9.541, 2.054, 0.595], [5.612, 2.918, 4.229], [5.363, 0.26, 4.679], [5.476, 5.224, 5.337], [8.825, 7.87, 0.361], [6.173, 4.393, 10.072], [8.103, 6.507, 2.782], [1.62, 1.983, 1.037], [0.637, 3.01, 3.472], [6.41, 9.236, 1.689], [9.908, 7.665, 5.083], [4.665, 10.361, 0.159], [4.293, 5.523, 0.592], [4.716, 2.929, 7.049], [8.132, 1.217, 9.136]], "Si": [[6.679, 6.326, 2.09], [1.568, 6.2, 6.718], [9.322, 5.461, 2.423], [5.005, 9.972, 1.756], [2.65, 10.332, 7.168], [1.311, 10.022, 4.477], [8.274, 1.209, 0.013], [3.069, 5.522, 1.735], [3.67, 7.572, 8.266], [0.286, 1.994, 0.007], [4.846, 1.476, 3.768], [9.886, 2.894, 3.98], [3.017, 8.101, 3.278], [9.627, 6.873, 6.56], [0.442, 7.119, 4.147], [5.308, 4.247, 0.632], [7.776, 10.654, 8.283], [4.001, 2.191, 8.241], [8.946, 3.868, 6.675]]}}, "run_times": ["melt and quench on the learned potential PET-MAD-S 1.6 (with VASP's single points, to correct its pressure), 6 runs (100 to 103 atoms): 3,030 to 8,190 s each on 4 vCPUs (AMD EPYC, Intel Xeon).", "r²SCAN+rVV10 relaxation in VASP, 6 runs (100 to 103 atoms): 224 to 341 s each on 16 vCPUs (AMD EPYC, Intel Xeon).", "r²SCAN response to a field in VASP, 4 runs (100 to 103 atoms): 756 to 1,686 s each on 16 vCPUs (AMD EPYC, Intel Xeon).", "r²SCAN+rVV10 force constants in VASP, 4 runs (100 to 103 atoms): 463 to 597 s each on 16 vCPUs (AMD EPYC, Intel Xeon).", "r²SCAN+rVV10 elastic constants in VASP, 6 runs (100 to 103 atoms): 526 to 1,036 s each on 16 vCPUs (AMD EPYC, Intel Xeon).", "HSE06 levels in VASP, 4 runs (100 to 103 atoms): 112 to 149 s each on 16 vCPUs (AMD EPYC, Intel Xeon).", "r²SCAN optical spectrum in VASP, 4 runs (100 to 103 atoms): 409 to 705 s each on 16 vCPUs (AMD EPYC, Intel Xeon).", "r²SCAN response to a field in VASP (again, by damped steps, as the Born charges had missed their sum rule) (100 atoms): 1,540 s on 16 vCPUs (Intel Xeon)."]}